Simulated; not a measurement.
{"formula": "GaAlO3", "space_group": "C2/m", "property": "core-level binding energy in X-ray photoemission", "of": {"line": "O 1s"}, "method": {"name": "HSE06 without the valence electrons' spin–orbit coupling, with a core electron taken out of one atom in a supercell of 60 atoms, and the valence electrons relaxed (ΔSCF)", "program": "dft", "known_error": "In our tests without moments, this calculation in HSE06 missed 25 measured lines of B to Ti by 0.45 eV on average, mostly on the low side."}, "notes": ["The hole leaves the supercell charged. The DFT code adds 0.73 eV for its periodic images, with the electrons' permittivity of 3.3 to 3.4 that it gives in r²SCAN.", "Counted from the valence band's top, an energy tells as much of that top as of the atom's charge, and a spectrum that is counted from the Fermi level would lie higher.", "The sites of O are numbered as the structure lists them, and a value without a site is the mean over its atoms.", "The energies are the calculation's own, with no measured line to set their scale. In the supercell, the DFT code's search for a lower state of the electrons was off. Satellites, vibrations and surfaces are left out.", "The remaining notes are on the crystal's structure and ground state.", "The gap in r²SCAN is typically 20 to 30% too narrow, by our tests."], "structure": {"cell": {"a": 12.003, "b": 2.954, "c": 5.724, "beta": 104.26}, "sites": [["Ga", "4i", 0.0915, 0, 0.2969], ["Al", "4i", 0.3399, 0, 0.1816], ["O", "4i", 0.1651, 0, 0.6174], ["O", "4i", 0.1751, 0, 0.0611], ["O", "4i", 0.4988, 0, 0.2409]], "relaxed_in": "r²SCAN", "starting_structure": "an ordered model of a disordered alloy, made by putting other elements into a structure from the Materials Project or the Crystallography Open Database and relaxing it with the learned potential PET-OMat"}, "values": {"binding_energy_from_the_valence_band_top_eV": 527.46, "binding_energy_from_the_valence_band_top_by_site_eV": {"O1": 527.19, "O2": 527.69, "O3": 527.5}, "counted_from": "the valence band's top"}, "ground_state": {"method": "r²SCAN", "program": "dft", "energy_above_hull_meV_per_atom": 2, "magnetic_order": "none"}, "notes_on_the_results": {"notes": ["The same calculation in plain r²SCAN gives a mean of 529.00 eV. Part of that difference is the core's own, and alike in all of the element's crystals."]}, "run_times": {"this_property": ["HSE06 single point (10 atoms, 36 k-points): 7 s on 16 vCPUs (AMD EPYC).", "r²SCAN DFPT permittivity and Born charges with their ground state (10 atoms, 96 k-points, 96-point k-mesh for the density and further k-points of its own for the field's response): 9 s on 16 vCPUs (AMD EPYC).", "pydefect, image-charge correction: 1 s on 4 vCPUs (Intel Xeon).", "HSE06 ΔSCF core-level binding energy from a ground state and a spin-polarised core-hole run, 3 runs (60 atoms, 9 k-points): 9.6 to 11 min each on 16 vCPUs (AMD EPYC), summing to 31 min.", "r²SCAN single point (10 atoms, 54 k-points): 6 s on 4 vCPUs (AMD EPYC).", "r²SCAN ΔSCF core-level binding energy from a ground state and a spin-polarised core-hole run, 3 runs (60 atoms, 9 k-points): 36 to 37 s each on 16 vCPUs (AMD EPYC), summing to 1.8 min.", "Together these used 8.7 vCPU-hours."]}}